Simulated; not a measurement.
{"formula": "Na2CdGe2Se6", "space_group": "Cc", "property": "relaxed structure and ground state", "method": {"name": "LDA", "program": "dft", "in_general": "The crystal is relaxed with density functional theory in a plane-wave PAW code, using LDA, the local density approximation, with spin. DFT starts from a learned potential's guess (PET-MAD or PET-OMat) where that lies near the starting structure, and from the starting structure too where the guess goes far. A few collinear magnetic orders are tried wherever a moment survives, and the relaxation keeps the starting symmetry unless such an order lowers it. All this is at 0 K, for perfectly ordered crystals, without zero-point energy, spin–orbit coupling, a Hubbard U or long-range dispersion forces.", "caveats": ["Its PAW files were made for PBE, and in tests two programs' LDA formation energies typically differed by 0.01 eV per atom, and by 0.02 in oxides."]}, "structure": {"cell": {"a": 7.381, "b": 13.07, "c": 11.887, "beta": 98.49}, "sites": [["Na", "4a", 0, 0.0038, 0], ["Na", "4a", 0.1074, 0.2993, 0.6337], ["Cd", "4a", 0.1672, 0.2514, 0.2949], ["Ge", "4a", 0.0531, 0.3595, 0.0129], ["Ge", "4a", 0.3607, 0.0217, 0.7638], ["Se", "4a", 0.0844, 0.0598, 0.2724], ["Se", "4a", 0.1373, 0.432, 0.8439], ["Se", "4a", 0.3208, 0.3483, 0.1412], ["Se", "4a", 0.3397, 0.1882, 0.8224], ["Se", "4a", 0.3771, 0.288, 0.4862], ["Se", "4a", 0.3902, 0.0049, 0.0683]], "relaxed_in": "LDA", "starting_structure": "a measured one from the Crystallography Open Database", "before_relaxation": {"space_group": "Cc", "cell": {"a": 7.589, "b": 13.182, "c": 12.069, "beta": 98.83}, "sites": [["Na", "4a", 0, 0.0066, 0], ["Na", "4a", 0.1046, 0.2986, 0.6273], ["Cd", "4a", 0.1699, 0.2499, 0.2908], ["Ge", "4a", 0.0473, 0.3611, 0.0121], ["Ge", "4a", 0.3636, 0.0231, 0.764], ["Se", "4a", 0.0953, 0.0565, 0.2735], ["Se", "4a", 0.1267, 0.4323, 0.845], ["Se", "4a", 0.3107, 0.345, 0.1345], ["Se", "4a", 0.35, 0.1882, 0.82], ["Se", "4a", 0.3757, 0.2842, 0.4832], ["Se", "4a", 0.3901, 0.0022, 0.0713]]}}, "values": {"volume_Å3_per_atom": 25.78, "density_g_per_cm3": 4.55, "formation_energy_eV_per_atom": -0.556, "band_gap_eV": 1.34, "least_direct_gap_eV": 1.34, "magnetic_order": "none"}, "measured": ["Measured at an unlisted temperature: a = 7.589 Å, b = 13.182 Å, c = 12.069 Å and β = 98.83° (Li et al., Dalton Transactions, 2017; COD 7041836). The relaxed volume is 4.9% smaller. In the measured cell, the relaxed fractional coordinates put every atom within 0.10 Å of its measured place."], "notes_on_the_results": {"notes": ["Relaxed Na₂CdGe₂Se₆: space group Cc, 22 atoms in the primitive cell, 25.78 Å³ per atom, 4.55 g/cm³", "Neighbours: Na1 has 6 Se at 2.86 to 3.29 Å. Na2 has 5 Se at 2.84 to 3.06 Å. Cd has 4 Se (1 at 2.58, 1 at 2.60 and 2 at 2.61 Å) [CdSe₄ tetrahedron, angles 96 to 121°]. Ge1 and Ge2 have 4 Se at 2.30 to 2.42 Å [GeSe₄ tetrahedron, angles 97 to 117°]. Se1 and Se3 have 1 Ge at 2.32 Å, 1 Cd at 2.58 to 2.61 Å and 2 Na at 2.87 to 3.29 Å. Se2 and Se6 have 2 Ge at 2.38 to 2.42 Å (102 to 106° apart) and 2 Na at 2.87 to 3.17 Å. Se4 has 1 Ge at 2.30 Å, 1 Cd at 2.61 Å (Ge–Se–Cd 98°) and 1 Na at 2.99 Å. Se5 has 1 Ge at 2.32 Å, 1 Cd at 2.60 Å and 2 Na at 2.84 and 2.86 Å. The shortest Cd–Ge distance is 3.62 Å, Ge–Ge 3.75 Å and Na–Ge 3.82 Å.", "Formation energy: −0.556 eV per atom, from bcc Na (space group Im-3m), hcp Cd (space group P6_3/mmc), Ge (space group Fd-3m) and trigonal Se (space group P3_121).", "Magnetism: no moments survive from a start with parallel spins.", "Band gap (LDA): 1.34 eV, direct, at Γ."]}, "run_times": {"this_calculation": ["The learned potential PET-MAD, first guess at the structure, which DFT may not use (22 atoms): 14 s on 4 vCPUs (AMD EPYC).", "LDA single point (22 atoms, 18 k-points, spin-polarised): 43 s on 4 vCPUs (AMD EPYC).", "LDA single point (22 atoms, 75 k-points): 13 s on 16 vCPUs (AMD EPYC).", "LDA relaxation (22 atoms, 18 k-points, 7 steps): 23 s on 16 vCPUs (AMD EPYC).", "LDA single point with band energies (22 atoms, 18 k-points, bands at 53 k-points): 63 s on 16 vCPUs (Intel Xeon).", "LDA single point with band energies (22 atoms, 18 k-points, bands at 15 k-points): 37 s on 4 vCPUs (AMD EPYC).", "Together these used 33 vCPU-minutes."]}}